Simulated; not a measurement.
{"formula": "C20H26MnN4O12S2", "space_group": "P-1", "property": "Bader charges", "method": {"name": "r²SCAN+rVV10, with Bader's analysis of the density", "program": "our DFT code", "known_error": "In our tests on over 100 crystals, our DFT code's and VASP's mean charges of an element differed by 0.01 e in the median, and by about 0.3 e at most, in perchlorates, where our DFT code's match a calculation with all the electrons."}, "notes": ["Sites are numbered by element in the order of the structure's list, and are given only where an element's atoms differ by 0.05 e or more.", "A Bader charge is not an oxidation state: in a salt it's usually smaller, and in an alloy it also counts how the atoms share the space.", "Our own script averages the atoms' charges, and gives any maximum of the density on a bond between two like atoms of a non-metal or metalloid to those atoms.", "The remaining notes are on the crystal's structure and ground state.", "Without a U, the gap in r²SCAN+rVV10 of a compound with moments on an open d shell can be several times too narrow.", "r²SCAN+rVV10 can choose the wrong magnetic order, or give one to a crystal that really has none."], "caution": "The crystal's structure or ground state is in some doubt; see the notes after the results.", "structure": {"cell": {"a": 6.768, "b": 9.286, "c": 9.921, "alpha": 74.83, "beta": 89.73, "gamma": 76.76}, "sites": [["N", "2i", 0.0319, 0.8006, 0.199], ["N", "2i", 0.4138, 0.3769, 0.8531], ["H", "2i", 0.0147, 0.0572, 0.6683], ["H", "2i", 0.0389, 0.2547, 0.4584], ["H", "2i", 0.072, 0.4206, 0.2907], ["H", "2i", 0.0835, 0.6355, 0.0897], ["H", "2i", 0.1004, 0.8387, 0.819], ["H", "2i", 0.2383, 0.0178, 0.4441], ["H", "2i", 0.3086, 0.8829, 0.8403], ["H", "2i", 0.3475, 0.603, 0.8606], ["H", "2i", 0.3709, 0.963, 0.5859], ["H", "2i", 0.3776, 0.3427, 0.9595], ["H", "2i", 0.4031, 0.7015, 0.6099], ["H", "2i", 0.4538, 0.7714, 0.4133], ["H", "2i", 0.4789, 0.1533, 0.8376], ["Mn", "1a", 0, 0, 0], ["C", "2i", 0.0004, 0.8265, 0.3251], ["C", "2i", 0.0081, 0.562, 0.4374], ["C", "2i", 0.0131, 0.287, 0.5554], ["C", "2i", 0.0474, 0.5343, 0.3065], ["C", "2i", 0.0562, 0.6553, 0.1919], ["C", "2i", 0.3922, 0.5271, 0.7939], ["C", "2i", 0.4258, 0.579, 0.6547], ["C", "2i", 0.4668, 0.272, 0.7811], ["C", "2i", 0.4821, 0.4735, 0.5751], ["C", "2i", 0.5019, 0.3173, 0.641], ["O", "2i", 0.1295, 0.1538, 0.2739], ["O", "2i", 0.194, 0.8479, 0.8901], ["O", "2i", 0.2439, 0.0869, 0.0601], ["O", "2i", 0.2798, 0.9337, 0.5283], ["O", "2i", 0.3024, 0.3166, 0.109], ["O", "2i", 0.4892, 0.0644, 0.2443], ["S", "2i", 0.2912, 0.1556, 0.1725]], "relaxed_in": "r²SCAN+rVV10", "starting_structure": "a measured one from the Crystallography Open Database"}, "values": {"mean_charges_e": {"N": -1.37, "H": 0.32, "Mn": 1.58, "C": 0.2, "O": -1.37, "S": 4.06}, "charges_of_unlike_sites_e": {"H1": 0.12, "H2": 0.11, "H3": 0.11, "H4": 0.09, "H5": 0.63, "H6": 0.62, "H7": 0.64, "H8": 0.15, "H9": 0.61, "H10": 0.57, "H11": 0.16, "H12": 0.15, "H13": 0.18, "C1": 0.53, "C2": -0.03, "C3": -0.04, "C4": -0.04, "C5": 0.53, "C6": 0.5, "C7": 0.01, "C8": 0.5, "C9": -0.01, "C10": 0.0, "O1": -1.43, "O2": -1.28, "O3": -1.44, "O4": -1.24, "O5": -1.42, "O6": -1.43}, "mean_basin_volumes_Å3": {"N": 13.7, "H": 4.0, "Mn": 10.4, "C": 9.9, "O": 17.1, "S": 3.6}}, "ground_state": {"method": "r²SCAN+rVV10", "program": "our DFT code", "energy_above_hull_meV_per_atom": 169, "magnetic_order": "ferromagnetic", "kind_of_order_is_decided_in_this_method": false}, "notes_on_the_results": {"notes": ["The remaining notes are on the crystal's structure and ground state.", "The magnetic order is undecided, since the lowest states are too close to rank with confidence."]}, "run_times": {"this_property": ["Our DFT code, r²SCAN+rVV10 single point with Bader charges (65 atoms, 72 k-points, spin-polarised): 2.2 min on 16 vCPUs (AMD EPYC)."]}}